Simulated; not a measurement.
{"formula": "CuH10As4O16", "space_group": "P-1", "property": "effective masses", "method": {"name": "r²SCAN+rVV10 without spin–orbit coupling or phonons, as the bare bands' conductivity masses, averaged over each edge's carriers at 300 K", "program": "The DFT code and BoltzTraP2 26.3.1", "known_error": "We have no test on magnets or on bands as narrow as its electrons' and holes', whose masses depend strongly on the functional, and whose real carriers often hop as small polarons."}, "notes": ["A carrier's mass is the harmonic mean over directions.", "The distance to the next band is the least at one k-point, among the states within 0.1 eV of the edge.", "The moments are held in their order, which a real crystal may have lost at 300 K. Another order, even of nearly the same energy, can halve or double a heavy mass.", "Values are capped at 50 mₑ. A heavier mass is only rough, and the interpolation's noise can make it far too light.", "The remaining notes are on the crystal's structure and ground state.", "Without a U, the gap in r²SCAN+rVV10 of a compound with moments on an open d shell can be several times too narrow.", "r²SCAN+rVV10 can choose the wrong magnetic order, or give one to a crystal that really has none."], "caution": "Some of these results are doubtful; see the notes after them.", "values": {"electron_mass_mₑ": 32, "electron_masses_by_direction_mₑ": {"at 26° from a": 14, "at 4° from [111]": "over 50", "at 4° from [01−1]": "over 50"}, "electron_density_of_states_mass_mₑ": 12, "effective_density_of_conduction_states_at_300_K_per_cm3": 1.1e+21, "distance_to_the_next_conduction_band_of_its_spin_eV": 1.51, "hole_mass_mₑ": "over 50", "hole_masses_by_direction_mₑ": {"along b": "over 50", "at 20° from a": "over 50", "at 19° from [101]": "over 50"}, "hole_density_of_states_mass_mₑ": 18, "effective_density_of_valence_states_at_300_K_per_cm3": 1.9e+21, "distance_to_the_next_valence_band_of_its_spin_eV": 0.15}, "structure": {"cell": {"a": 5.355, "b": 7.514, "c": 8.103, "alpha": 106.16, "beta": 97.82, "gamma": 93.76}, "sites": [["Cu", "1a", 0, 0, 0], ["H", "2i", 0.0216, 0.4097, 0.2162], ["H", "2i", 0.0961, 0.1098, 0.4272], ["H", "2i", 0.3322, 0.2881, 0.9266], ["H", "2i", 0.4141, 0.9609, 0.3041], ["H", "2i", 0.4347, 0.4598, 0.3446], ["As", "2i", 0.0397, 0.2828, 0.6986], ["As", "2i", 0.4162, 0.8094, 0.7913], ["O", "2i", 0.105, 0.2446, 0.4916], ["O", "2i", 0.115, 0.9035, 0.2757], ["O", "2i", 0.1348, 0.5311, 0.2657], ["O", "2i", 0.1427, 0.79, 0.8664], ["O", "2i", 0.3147, 0.3634, 0.8424], ["O", "2i", 0.3284, 0.1548, 0.0541], ["O", "2i", 0.4101, 0.9752, 0.6825], ["O", "2i", 0.4106, 0.6006, 0.6367]], "relaxed_in": "r²SCAN+rVV10", "starting_structure": "a calculated one from the Materials Project"}, "ground_state": {"method": "r²SCAN+rVV10", "program": "dft", "energy_above_hull_meV_per_atom": 4, "magnetic_order": "antiferromagnetic"}, "notes_on_the_results": {"notes": ["Electrons: 14.0 mₑ at 26° from a, 53 at 4° from [111] and 320 at 4° from [01−1], with a harmonic mean of 32.1. Their density-of-states mass, with all bands and valleys, is 12.5 mₑ. At the edge's own wavevector, the next band of its spin lies 2.91 eV higher. Among the states within 0.1 eV of the edge, that vertical distance falls to about 1.51 eV.", "Holes: 80 mₑ along b, 190 at 20° from a and 770 at 19° from [101], with a harmonic mean of 160. Their density-of-states mass, with all bands and valleys, is 17.6 mₑ. At the edge's own wavevector, the next band of its spin lies 0.23 eV lower. Among the states within 0.1 eV of the edge, that vertical distance falls to about 0.15 eV.", "The gap of these bands, 1.93 eV, is well under HSE06's, 4.60, but HSE06 can overstate the gaps of such compounds, so either may be the nearer.", "The magnetic cell is twice as large as the crystal's primitive cell. That folds the bands, so the next band can be the same one, brought from another wavevector."]}, "run_times": {"this_property": ["r²SCAN+rVV10 single point with band energies, 4 runs (62 atoms, 72 k-points, spin-polarised): from 69 s (bands at 51 k-points) to 3.7 min (bands at 320 k-points) on 16 vCPUs (AMD EPYC), summing to 12 min.", "BoltzTraP2, band interpolation and Boltzmann transport (62 atoms, 6 bands, 173 irreducible k-points): 3 s on 4 vCPUs (AMD EPYC).", "Together these used 3.1 vCPU-hours."]}}